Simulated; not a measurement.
{"formula": "Zr4Ti3", "space_group": "P6_3/m", "property": "electric field gradients and quadrupole couplings", "method": {"name": "r²SCAN", "program": "dft", "known_error": "In our tests on 74 crystals, 83 quadrupole couplings of various elements lay typically 10% from the measured ones, and within 25% four times in five, though small ones can be far off."}, "notes": ["The gradients are for atoms at rest. Vzz is the tensor's principal value of largest size. A coupling is the size of eQVzz/h, for the isotope's tabulated quadrupole moment Q (Stone, IAEA, INDC(NDS)-0833, 2021). A site's number counts its element's sites in the structure's order."], "caution": "Some of these results are doubtful; see the notes after them.", "structure": {"cell": {"a": 8.303, "c": 4.886}, "sites": [["Zr", "2c", "1/3", "2/3", 0.25], ["Zr", "6h", 0.4523, 0.0907, 0.25], ["Ti", "6h", 0.0377, 0.8211, 0.25]], "relaxed_in": "r²SCAN", "starting_structure": "a calculated one from the Open Quantum Materials Database"}, "values": {"sites": {"Zr1": {"Vzz_1e21_V_per_m2": 8.55, "asymmetry": 0.0, "isotope": "91Zr", "quadrupole_coupling_size_MHz": 36.4, "highest_NQR_line_MHz": 10.9}, "Zr2": {"Vzz_1e21_V_per_m2": -6.09, "asymmetry": 0.91, "isotope": "91Zr", "quadrupole_coupling_size_MHz": 25.9, "highest_NQR_line_MHz": 6.95}, "Ti": {"Vzz_1e21_V_per_m2": -0.55, "asymmetry": 0.9, "Vzz_axis": "at right angles to c", "isotope": "49Ti", "quadrupole_coupling_size_MHz": 3.27, "highest_NQR_line_MHz": 0.64}}}, "ground_state": {"method": "r²SCAN", "program": "dft", "energy_above_hull_meV_per_atom": 49, "magnetic_order": "none"}, "notes_on_the_results": {"notes": ["At Zr1 and Zr2, a coarser mesh of k-points may change the gradient by up to a quarter, or by 0.04 × 10²¹ V/m² where it is small.", "Where the asymmetry is near 1, Vzz's sign and axis say little."]}, "run_times": {"this_property": ["r²SCAN single point with electric field gradients, 2 runs (14 atoms): 13 s (360 k-points) and 18 s (832 k-points) on 16 vCPUs (Intel Xeon)."]}}